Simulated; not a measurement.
{"formula": "Ga2AlTe3", "space_group": "C2/m", "property": "relaxed structure and formation energy", "method": {"name": "r²SCAN+rVV10", "program": "dft", "known_error": "On layered crystals in our tests, it missed measured formation enthalpies by 0.08 eV per atom and volumes by 1.9% on average. Its competing phases and elements may have used one too. Put on one zero, their energies agreed within 0.13 meV per atom in nine of ten, but about one magnetic run in fifty ended in another state."}, "notes": ["A learned potential took the relaxation's first steps, and DFT finished it. No distortion of lower symmetry was looked for, except any that an order of spins or orbitals brings, so the crystal may be unstable against one.", "The values with spin–orbit coupling rest on a further run, with no atom moved. All the others leave it out.", "The hull is built from a list of measured and predicted phases of these elements, in the same method. Most of those were relaxed by a learned potential and then loosely by DFT, which in a few left the potential's cell as it was.", "A label such as Ga1 counts that element's sites, in the structure's order.", "The formation energy is relative to α-Ga, fcc Al and trigonal Te.", "Our list of phases has no other structure of this formula, so none was compared.", "The gap in r²SCAN+rVV10 is typically 20 to 30% too narrow, by our tests."], "structure": {"cell": {"a": 17.788, "b": 4.083, "c": 10.621, "beta": 106.38}, "sites": [["Ga", "4i", 0.0637, 0, 0.081], ["Ga", "4i", 0.2614, 0, 0.6909], ["Al", "4i", 0.3658, 0, 0.5793], ["Te", "4i", 0.0401, 0, 0.3223], ["Te", "4i", 0.3384, 0, 0.3226], ["Te", "4i", 0.345, 0, 0.9446]], "relaxed_in": "r²SCAN+rVV10", "before_relaxation": {"source": "a calculated one from the Open Quantum Materials Database", "space_group": "C2/m", "cell": {"a": 18.078, "b": 4.138, "c": 10.739, "beta": 106.39}, "sites": [["Ga", "4i", 0.0641, 0, 0.081], ["Ga", "4i", 0.2602, 0, 0.6913], ["Al", "4i", 0.3636, 0, 0.5784], ["Te", "4i", 0.0432, 0, 0.3245], ["Te", "4i", 0.3395, 0, 0.3228], ["Te", "4i", 0.3449, 0, 0.945]]}}, "values": {"formation_energy_eV_per_atom": -0.434, "energy_above_hull_meV_per_atom": 0, "cohesive_energy_eV_per_atom": 3.32, "band_gap_eV": 1.56, "gap_is_direct": false, "least_direct_gap_eV": 1.64, "density_g_per_cm3": 4.93, "volume_Å3_per_atom": 30.84, "magnetic_order": "none", "formation_energy_with_spin_orbit_eV_per_atom": -0.426, "band_gap_with_spin_orbit_eV": 1.51, "least_direct_gap_with_spin_orbit_eV": 1.59, "dimensions_of_bonding": 2, "is_polar": false, "nearest_neighbours_Å": {"Ga–Ga": 2.43, "Ga–Al": 2.47, "Al–Te": 2.63, "Ga–Te": 2.67}, "neighbours": {"Ga1": "1 Ga at 2.43 Å and 3 Te (2 at 2.67 and 1 at 2.71 Å) [GaTe₃, with angles of 100 and 111°]", "Ga2": "1 Al at 2.47 Å and 3 Te (2 at 2.68 and 1 at 2.69 Å) [GaTe₃, with angles of 99 and 103°]", "Al": "1 Ga at 2.47 Å and 3 Te (1 at 2.63 and 2 at 2.66 Å) [AlTe₃, with angles of 100 and 109°]", "Te1": "2 Al at 2.66 Å and 1 Ga at 2.71 Å", "Te2": "1 Al at 2.63 Å and 2 Ga at 2.68 Å", "Te3": "3 Ga (2 at 2.67 and 1 at 2.69 Å)"}, "lowest_mixture_of_other_formulas": [{"formula": "GaAlTe2", "space_group": "Cm", "share_of_atoms": 0.667, "formation_energy_eV_per_atom": -0.44, "structure_is_from": "our own calculations"}, {"formula": "GaTe", "space_group": "C2/m", "share_of_atoms": 0.333, "formation_energy_eV_per_atom": -0.416, "structure_is_from": "the Materials Project"}], "energy_above_that_mixture_meV_per_atom": -2}, "notes_on_the_results": {"notes": ["Through its 3 Te, each Ga shares corners with 4 Ga (Ga–Te–Ga 95 to 100°) and 2 Al. Through its 3 Te, Al shares corners with 4 Ga and 2 Al (Al–Te–Al 100°).", "The strongest bonds, judged by their lengths, form layers, and the shortest contact between those is Te–Te at 4.05 Å.", "No moments survive from a start with parallel spins.", "The band gap is indirect, from the zone-boundary point k = (1, 0, −0.5) to a point near k = (0.67, 0, 0.22). At their nearest, the two edges' k-points lie 0.24 Å⁻¹ apart. The least direct gap lies at a point near k = (0.69, 0, 0.18). Here k is in the reciprocal axes of the conventional cell."]}, "run_times": {"relaxation_and_ground_state": ["The learned potential PET-MAD, first guess at the structure, which DFT may not use (12 atoms): 23 s on 4 vCPUs (AMD EPYC).", "r²SCAN+rVV10 single point, 2 runs (12 atoms): 10 s (25 k-points) and 17 s (24 k-points, spin-polarised) on 4 vCPUs (AMD EPYC).", "r²SCAN+rVV10 relaxation, 2 runs (12 atoms): 15 s (24 k-points, 8 steps) and 18 s (120 k-points, 5 steps) on 16 vCPUs (AMD EPYC).", "r²SCAN+rVV10 single point with band energies, 3 runs (12 atoms, 36 k-points): from 7 s (bands at 25 k-points) to 18 s (bands at 64 k-points) on 16 vCPUs (AMD EPYC), summing to 37 s.", "r²SCAN+rVV10 single point with band energies (12 atoms, 36 k-points, bands at 11 k-points): 17 s on 4 vCPUs (AMD EPYC).", "r²SCAN+rVV10+SOC single point with band energies (12 atoms, 25 k-points, bands at 14 k-points): 16 s on 16 vCPUs (AMD EPYC).", "Together these used 27 vCPU-minutes."]}}